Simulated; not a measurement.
{"formula": "Ca2MgIr2", "space_group": "C2/c", "property": "electric field gradients and quadrupole couplings", "method": {"name": "r²SCAN", "program": "dft", "known_error": "These runs use the DFT code's usual PAW data, as the ground state did."}, "notes": ["The gradients are for atoms at rest. Vzz is the tensor's principal value of largest size. A coupling is the size of eQVzz/h, for the isotope's tabulated quadrupole moment Q (Stone, IAEA, INDC(NDS)-0833, 2021).", "Spin–orbit coupling is left out, which can move the gradients at and beside Ir. In our tests it moved some heavy elements' by next to nothing, and Bi's in Bi₂Se₃ by over half.", "The gradients are those of the magnetic state, whose order, uneven filling of the orbitals or slight distortion can give a site a gradient or an asymmetry that the structure's symmetry forbids. Where it makes a site's atoms differ, the largest is given. An NQR line leaves out the hyperfine field of that order, which would split it."], "caution": "Some of these results are doubtful; see the notes after them.", "structure": {"cell": {"a": 9.796, "b": 5.671, "c": 8.049, "beta": 103.67}, "sites": [["Ca", "8f", 0.1496, 0.1416, 0.1486], ["Mg", "4e", 0, 0.6103, 0.25], ["Ir", "8f", 0.1391, 0.354, 0.5089]], "relaxed_in": "r²SCAN", "starting_structure": "a calculated one from the Alexandria database"}, "values": {"sites": {"Ca": {"Vzz_1e21_V_per_m2": 3.2, "asymmetry": 0.61, "isotope": "43Ca", "quadrupole_coupling_size_MHz": 3.15, "highest_NQR_line_MHz": 0.649}, "Mg": {"Vzz_1e21_V_per_m2": -2.64, "asymmetry": 0.45, "isotope": "25Mg", "quadrupole_coupling_size_MHz": 12.7, "highest_NQR_line_MHz": 3.67}, "Ir": {"Vzz_1e21_V_per_m2": -17.0, "asymmetry": 0.74, "Vzz_axis": "towards a neighbouring Ir", "isotope": "191Ir", "quadrupole_coupling_size_MHz": 336, "highest_NQR_line_MHz": 183}}}, "ground_state": {"method": "r²SCAN", "program": "dft", "energy_above_hull_meV_per_atom": 49, "magnetic_order": "ferromagnetic", "kind_of_order_is_decided_in_this_method": false}, "notes_on_the_results": {"notes": ["By Löwdin's projections in the DFT code, Ir's d orbitals hold 8.37 electrons, and dxy + dx²−y² − (dxz + dyz)/2 − dz² is +0.30, with z along the axis of Vzz. These counts move charge from anions to cations, so they compare only between sites with like neighbours, and to about 0.03 electron. A positive imbalance makes Vzz more positive, but uneven p orbitals, which aren't counted, often outweigh it.", "The gradient at Ir is less sure than the known error says.", "At Ca and Mg, a coarser mesh of k-points may change the gradient by up to a quarter, or by 0.04 × 10²¹ V/m² where it is small.", "The remaining notes are on the crystal's structure and ground state.", "Another structure of this formula, one from Alexandria in space group Immm, lies 34 meV per atom below the crystal.", "The magnetic order is undecided, since the lowest states are too close to rank with confidence. DFT often gives a metal weak moments that the real one lacks, so this one's may not be real."]}, "run_times": {"this_property": ["r²SCAN single point with electric field gradients (10 atoms, 1,920 k-points, spin-polarised): 3.9 min on 16 vCPUs (Intel Xeon).", "r²SCAN single point with electric field gradients on a coarser k-mesh as a check (10 atoms, 847 k-points, spin-polarised): 2.1 min on 16 vCPUs (Intel Xeon).", "r²SCAN single point (10 atoms, 405 k-points, spin-polarised): 39 s on 16 vCPUs (AMD EPYC).", "Together these used 1.8 vCPU-hours."]}}